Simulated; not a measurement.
{"property": "adsorption energy", "adsorbate": "H2S", "adsorbate_name": "hydrogen sulfide", "adsorbate_formula": "H2S", "surface": "Pt(111), with a quarter layer of O in fcc hollows (2×2)", "series": ["Adsorption of the hydrides of Si, P, S and Cl on Pt(111), with a quarter layer of O in fcc hollows (2×2), changing the element", "Adsorption of H2S on metals with adsorbed O, changing the metal, with its usual cover of O"], "definition": "The energy of the slab with one adsorbate, less those of the relaxed clean slab and the free adsorbate, so that a negative one means binding. It has no zero-point, thermal or spin–orbit term.", "method": "Plane-wave PAW DFT, with a dipole correction and Gaussian smearing of 0.2 eV, extrapolated to none. r²SCAN+rVV10 relaxed the slabs at a cutoff of 570 eV with a shifted 2×2 mesh, and their energies are single points with a Γ-centred 3×3 mesh. rev-vdW-DF2, vdW-DF2 and RPBE each relaxed the lowest structure and its references again, with no search of its own (so a looser form may be lower in it) and with the slab scaled to its own lattice, at 510 eV (570 for vdW-DF2). The free adsorbate is in a box, at Γ with 0.01 eV of smearing. The DFT code's cutoffs are the middle of a smooth edge, and its single points have its search for lower electronic states. The slab's runs have no spin.", "slab": "The slab was cut from the bulk crystal, with 4 atomic layers. The lowest 2 are held at the bulk's places. Its cell has 64 Pt and 4 O, and one adsorbate on one side, which is 0.94 per nm².", "search": "The learned potential PET-MAD with D3 and another learned potential proposed poses from 208 starts and 24 further moves. DFT took a few steps in 10 trials, and went on to relax 4. The search was for the whole molecule, and didn't look for its reactions, whose products may lie much lower. Starts were put in contact, so a barrier may lie between the gas and a structure here.", "known_errors": "This sort of face wasn't checked against measurements. On others r²SCAN+rVV10 mostly bound small adsorbates too strongly, with mean errors of 23% for atoms, radicals and CO on bare metals, 31% for other molecules there and 41% on bare conducting compounds. Against the RPA on its own structures, on Cu, Ru, Mo and TiN, r²SCAN+rVV10 bound molecules more strongly by 0.42 eV on average (44%, in 38 cases), and atoms and radicals by 0.45 eV (12%, in 17). rev-vdW-DF2 did so by 21% and 13%. In 70 random cases, two searches that were at least as thorough as this one differed by over 0.05 eV in five (by up to 1.2 eV, or about 50%), and in a sixth only one of them found a minimum with the molecule whole. So a lower structure is missed in a few per cent or more. In 25 cases, 1.3 to 2 times the area moved the energy by 0.02 eV on average (1%), and 0.19 at most. On ten metallic faces two more held layers moved CO's and O's energies by 0.06 eV on average (2%), and by 0.13 at most.", "adsorption_energy_eV": {"r²SCAN+rVV10": -1.25, "rev-vdW-DF2": -1.1, "vdW-DF2": -0.71, "RPBE": -0.46}, "agreement": "The 4 functionals agree on the sign. They span 0.79 eV, or 63% of r²SCAN+rVV10's value.", "log10_of_the_desorption_rate_per_s": {"about": "Only an estimate, which takes the binding energy for the barrier. Its prefactor of 1e15 per second is assumed, and could be off by two or three powers of ten. Each 0.1 eV of error in the energy is about another, and r²SCAN+rVV10 mostly binds too strongly, so the true rate is probably higher, and may lie outside the range. A reaction may come first.", "150 °C": {"r²SCAN+rVV10": 0, "range_over_the_functionals": [0, 10]}, "300 °C": {"r²SCAN+rVV10": 4, "range_over_the_functionals": [4, 11]}}, "in_r²SCAN+rVV10": {"geometry": {"about": "A bond here is a distance within 0.4 Å of the sum of two covalent radii, or 0.3 Å with H.", "binding": "Its S is bonded to 1 Pt of the surface.", "bonds_to_the_surface": {"adsorbate S (which had bonds to 2 H) to surface Pt": {"ang": [2.32], "bond_index_ICOBI": [0.42]}}, "height_of_its_lowest_S_over_the_outermost_O_ang": 1.17, "its_most_changed_bonds_free_and_adsorbed_ang": {"S–H": [[1.341, 1.355], [1.341, 1.355]]}, "angles_free_and_adsorbed_deg": {"at its bonded S": [[91.9], [92.5]]}, "largest_move_in_the_slab_but_for_H_ang": {"Pt": 0.13}, "shortest_distance_to_its_periodic_images_ang": 9.15}, "parts_of_the_energy_eV": {"straining_the_slab": 0.1, "straining_the_adsorbate": 0.01, "joining_the_two_in_those_shapes": -1.36}, "rVV10's_term_within_the_whole_eV": -0.27, "bader_charges_e": {"net_on_the_adsorbate's_atoms": 0.31, "at_its_closest_bonds_before_and_after": {"adsorbate S (which had bonds to 2 H)": [0.06, 0.2], "surface Pt": [-0.06, 0.0]}}, "dipole_of_the_free_adsorbate_debye": 1.01, "work_function_clean_and_covered_eV": [5.89, 5.14], "d_band_centre_of_the_clean_site_from_the_fermi_level_eV": {"Pt": -2.42}, "vibrations": {"about": "Harmonic and unscaled. The slab is fixed but for atoms bonded to the adsorbate (unless 6.5 or more times as heavy as their partner), so some modes are partly the slab's. The zero-point change is with all of it fixed. The adsorbed list has only modes with over 12% of their kinetic energy on the adsorbate. Modes against the surface are rough, and those under 100 cm⁻¹ aren't listed.", "free_per_cm": [2717, 2702, 1202], "adsorbed_per_cm": [2579, 2571, 1172, 664, 630, 266, 159, 107], "change_of_zero_point_energy_on_adsorption_eV": 0.1}, "other_relaxed_structures": [{"binding": "It has become H2OS (with O from the slab, bonded to the surface's Pt). Within the slab 3 Pt–O bonds opened.", "energy_from_the_same_zero_eV": -0.4}], "structure": {"about": "In Å, from the slab's nearest atom, with z along the outward normal.", "cell_ang": [[11.102, 0.0, 0.0], [-5.551, 9.615, 0.0], [0.0, 0.0, 25.0]], "adsorbate": ["S -0.04 0.02 2.32", "H 0.25 -1.27 2.61", "H 1.22 0.43 2.61"], "nearest_atoms_of_the_slab": ["Pt 0.00 0.00 0.00", "O 2.77 1.60 1.15", "O 0.00 -3.20 1.15", "Pt 1.44 -2.39 -0.02", "Pt 2.79 -0.05 -0.02", "Pt 1.34 2.45 -0.03", "Pt -1.46 -2.39 -0.03", "O -2.79 1.61 1.14", "Pt -1.36 2.46 -0.01", "Pt -2.81 -0.05 -0.01"]}}, "as_the_other_functionals_relaxed_it": {"rev-vdW-DF2": {"lattice_longer_by_percent": 0.7, "bond_from_its_S_to_Pt_ang": 2.34}, "vdW-DF2": {"lattice_longer_by_percent": 4.9, "bond_from_its_S_to_Pt_ang": 2.48}, "RPBE": {"lattice_longer_by_percent": 1.7, "bond_from_its_S_to_Pt_ang": 2.37}}, "orbital_levels_from_the_vacuum_eV": {"about": "An empty level within 1.2 eV of the vacuum is left out.", "r²SCAN+rVV10": {"free_adsorbate": {"highest_filled": -6.54}}}, "runs_below": "They are those on the slab with its adsorbate, and any that ran out of memory. The references' had like inputs, and are left out with their warnings. The first steps were stopped after six on purpose, which the DFT code can call a failure.", "run_times": ["relaxations with a learned potential, and not DFT (71 atoms): 18 s on one shared H100.", "search for poses with the learned potential PET-MAD-S 1.6.0 and D3 (71 atoms): 612 s on 16 vCPUs (Intel Xeon).", "r²SCAN+rVV10 first steps from several poses in the DFT code, 3 runs (71 atoms): 525 to 1,269 s each on 8 vCPUs (AMD EPYC).", "r²SCAN+rVV10 relaxation, 3 runs (71 atoms): 85 to 329 s each on 8 vCPUs (AMD EPYC).", "r²SCAN+rVV10 forces at displaced structures, for vibrations, in the DFT code (71 atoms): 2,646 s on 8 vCPUs (AMD EPYC).", "r²SCAN+rVV10 single point, 2 runs (71 atoms): 657 to 1,035 s each on 8 vCPUs (AMD EPYC).", "rev-vdW-DF2 relaxation (71 atoms): 134 s on 8 vCPUs (AMD EPYC).", "rev-vdW-DF2 single point (71 atoms): 105 s on 8 vCPUs (AMD EPYC).", "vdW-DF2 relaxation (71 atoms): 280 s on 8 vCPUs (AMD EPYC).", "vdW-DF2 single point (71 atoms): 162 s on 8 vCPUs (AMD EPYC).", "RPBE relaxation (71 atoms): 144 s on 8 vCPUs (AMD EPYC).", "RPBE single point (71 atoms): 96 s on 8 vCPUs (AMD EPYC)."]}